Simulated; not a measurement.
{"formula": "BiSe", "space_group": "P-3m1", "property": "electron–phonon coupling and superconductivity", "method": {"name": "An attempt at harmonic phonons and their coupling to the electrons by linear response in r²SCAN, without spin–orbit coupling", "program": "dft", "known_error": "In our tests, several metals that have been made had an imaginary phonon in PBEsol, and of the 48 that didn't, three had one in r²SCAN."}, "notes": ["The second relaxation and the linear response have no dispersion forces."], "caution": "The crystal's structure or ground state is in some doubt; see the notes after the results.", "values": {"electron_phonon_coupling_lambda": null, "superconducting_temperature_K": null}, "structure": {"cell": {"a": 4.211, "c": 23.486}, "sites": [["Bi", "2c", 0, 0, 0.1227], ["Bi", "2d", "1/3", "2/3", 0.2838], ["Bi", "2d", "1/3", "2/3", 0.5375], ["Se", "2c", 0, 0, 0.3495], ["Se", "2d", "1/3", "2/3", 0.0585], ["Se", "2d", "1/3", "2/3", 0.7958]], "relaxed_in": "r²SCAN+rVV10", "starting_structure": "a calculated one from the Materials Project"}, "ground_state": {"method": "r²SCAN+rVV10", "program": "dft", "energy_above_hull_meV_per_atom": 5, "magnetic_order": "none"}, "notes_on_the_results": {"notes": ["No value is given. Its phonons are real at the calculated wavevectors but come out imaginary between them, as they do in a crystal that is nearly unstable, or on a mesh that is too coarse. One such is 1.2i meV, at q = (0, 0, 0.5) in the reciprocal axes of the cell that is given, which may be a real instability or the interpolation's fault. There were 2 runs, in which the phonons' mesh, the k-points and the Fermi surface's mesh stood for supercells of the following widths. At 13, 38 and 101 Å, some phonons came out imaginary between the calculated wavevectors. At 17, 34 and 101 Å, the same happened. No larger mesh was tried, by our limits on a calculation's memory and time. For the linear response, the crystal was first relaxed again in r²SCAN, where its volume is 4.0% larger, its cell's proportions change by 3% and its atoms move by up to 0.10 Å. Spin–orbit coupling is left out, which may matter with Bi.", "The remaining notes are on the crystal's structure and ground state.", "Learned potentials relaxed some other structures of this formula and put them higher, and DFT didn't calculate them, so one may still be lower.", "The ground state's bands, in r²SCAN+rVV10, touch or overlap only slightly, and that functional can close a real gap."]}, "run_times": {"this_property": ["r²SCAN single point (12 atoms, 36 k-points): 10 s on 4 vCPUs (AMD EPYC).", "r²SCAN relaxation, 2 runs (12 atoms): 12 s (144 k-points, 6 steps) and 16 s (288 k-points, 5 steps) on 16 vCPUs (AMD EPYC).", "r²SCAN DFPT electron–phonon coupling with its ground state, Boltzmann resistivity and Eliashberg equations, stopped early after an imaginary phonon, 2 runs (12 atoms): 80 min (243 k-points, 9-point q-mesh) and 5.0 h (128 k-points, 16-point q-mesh) on 60 vCPUs.", "Together these used 382 vCPU-hours."]}}